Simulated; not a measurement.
{"formula": "Fe4Zn", "space_group": "Fmmm", "property": "plasma frequency and Fermi velocity", "method": {"name": "r²SCAN", "program": "The DFT code and BoltzTraP2 26.3.1", "known_error": "In our tests on 28 metals, its plasma frequencies missed the measured ones by 13% in the median and were mostly too high, most of all in the magnets Fe and FeSn, at 1.7 and 2.6 times the measured."}, "notes": ["BoltzTraP2 interpolated the bands from 623 irreducible k-points. The sums over the Fermi surface are at 300 K, without spin–orbit coupling. The plasma frequency is Drude's, unscreened. All electrons are taken to have one mean free path λ, which isn't calculated. Correlations that make electrons heavier are left out.", "These are the figures of the magnetic order that is given, and can change much with that order.", "The remaining notes are on the crystal's structure and ground state.", "r²SCAN puts the magnetic metals Cr, Fe and Co too low in energy beside many of their compounds, so one that has been made can seem unstable, most of all where that element is among its competing phases.", "r²SCAN can give a metal moments that are too large, or that the real one lacks, and can choose the wrong order."], "caution": "The crystal's structure or ground state is in some doubt; see the notes after the results.", "values": {"plasma_frequency_eV": 6.18, "rms_fermi_velocity_1e5_m_per_s": 5.8, "resistivity_times_mean_free_path_1e-16_ohm_m2": 9.23, "lowest_plasma_frequency_eV": 5.29, "highest_plasma_frequency_eV": 6.78, "resistivity_times_mean_free_path_along_best_axis_1e-16_ohm_m2": 6.69, "resistivity_times_mean_free_path_along_worst_axis_1e-16_ohm_m2": 17.4, "spin_polarisation_of_current_percent": 58}, "structure": {"cell": {"a": 2.98, "b": 3.982, "c": 20.367}, "sites": [["Fe", "8i", 0, 0, 0.2007], ["Fe", "8i", 0, 0, 0.397], ["Zn", "4a", 0, 0, 0]], "relaxed_in": "r²SCAN", "starting_structure": "a calculated one, made by putting other elements into a structure from the Materials Project or the Crystallography Open Database and relaxing it with the learned potential PET-OMat"}, "ground_state": {"method": "r²SCAN", "program": "dft", "energy_above_hull_meV_per_atom": 9, "magnetic_order": "ferromagnetic", "kind_of_order_is_decided_in_this_method": false}, "notes_on_the_results": {"notes": ["The plasma frequency is 6.78 eV along a, 6.39 along b and 5.29 along c, with a root mean square of 6.18.", "The resistivity times λ is 6.69 × 10⁻¹⁶ Ω m² along a, 8.46 along b and 17.4 along c, with a harmonic mean of 9.23.", "The mean plasma frequency is 5.50 eV for the majority spin and 2.84 eV for the minority spin, which add in squares. In these sums the two spins have 0.15 and 0.37 states per eV and atom, with root-mean-square velocities of 9.56 and 3.16 × 10⁵ m/s. With one relaxation time, the current's spin polarisation is 58%, in favour of the majority spin.", "The remaining notes are on the crystal's structure and ground state.", "The magnetic order is undecided, since the lowest states are too close to rank with confidence."]}, "run_times": {"this_property": ["r²SCAN single point with band energies, 3 runs (5 atoms, 1,600 k-points, spin-polarised): from 14 s (bands at 229 k-points) to 15 s (bands at 320 k-points) on 16 vCPUs (AMD EPYC), summing to 44 s.", "BoltzTraP2, band interpolation and Boltzmann transport, 2 runs (5 atoms, 14 bands): 27 s (229 irreducible k-points) and 29 s (623 irreducible k-points) on 4 vCPUs (AMD EPYC).", "Together these used 15 vCPU-minutes."]}}